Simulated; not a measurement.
{"compound": "Ir(C13H19)(cod)", "formula": "C21H31Ir", "g_per_mol": 475.7, "ligands_with_charges_guessed_from_their_bond_lengths": {"C13H19": "C=C(C)[CH-]C1=CCC2CC1C2(C)C, bound by 5 C", "cod": "C1CC=CCCC=C1, bound by 4 C"}, "crystal": "The start is a measured structure (at 100 K, Fecker et al., 2013, doi:10.1021/om301189g; COD 4080021). As it's used here, it's in P2_1 and is made of molecules, with 4 C21H31Ir in a primitive cell.", "method": "Plane-wave PAW DFT in VASP 6.6.1, at 520 eV, without spin–orbit coupling. rev-vdW-DF2 relaxed the crystal, with its cell and in its starting symmetry unless a mode at Γ proved clearly unstable, and the free molecule. r²SCAN-D4, r²SCAN+rVV10 and, in all but the dearest crystals, PBE0-D4 are single points on those structures. The compound is taken to stay this crystal and to evaporate whole: melting, other crystal forms, the loss of a ligand and decomposition weren't calculated, so a value doesn't show that it can be sublimed. Each molecule is in a cube that keeps it over 9 Å from its images, with a dipole correction. The crystal's k-mesh is 2×2×1 for its energies, in a primitive cell of 8.3×9.5×24.1 Å, and repeats over at least 10.5 Å for its relaxation. PBE0's exact exchange is cut off at 7 Å in both phases. No larger or smaller molecule was tried in the vapour. Its vibrations weren't calculated, so it has no vapour pressure, and the crystal's stability is untested.", "known_errors": ["In a check against measurements, rev-vdW-DF2 met our marks for enthalpies and temperatures, but missed our mark for changes between like compounds. They're mostly halides, carbonyls, cyclopentadienyls and β-diketonates, with no amide or alkoxide. Some vibrations, single points and gases' shapes were redone after its first scores.", "On 69 measured crystals the enthalpy's mean error was 13% in rev-vdW-DF2, 13% in r²SCAN-D4, 19% in r²SCAN+rVV10 and 11% in PBE0-D4, with biases of +8%, +3%, +17% and +3%. Part of that is the measurements', as two of one compound differ by 13% on average, in the 39 that have several. In rev-vdW-DF2 the change between 92 like pairs was off by 14 kJ/mol (81% of its mean size), with the right sign in 40 of the 53 changes of 10 kJ/mol or more.", "On 29, the kelvins at which a measured pressure is reached were off by 8%, 12%, 8% and 12%, in that order of methods, and the pressures by a mean 1.0, 1.6, 1.0 and 1.7 powers of ten. For the 16 metal-organics, hypothetical packings included, log10 of the calculated pressure over the measured one averaged +1.2, +1.9, +0.1 and +2.4, and 9 M(acac)3's entropies of sublimation were 12 to 20% too high, which r²SCAN+rVV10's high enthalpies offset.", "Hypothetical packings were off by 24% in 25 enthalpies and 15% in 6 temperatures, in rev-vdW-DF2. The worst temperature, ZrBr4's, was off by -44%.", "A second DFT program, our DFT code, repeated 44 early crystals' static energies on the same structures. It differed by a mean 1.5% in r²SCAN+rVV10, but was always lower in rev-vdW-DF2: by 4 to 7% for compounds with carbon, and by up to 18% for halides.", "In small crystals, 680 eV (six tested) or finer grids (five) moved the static energies by 0.6% at most. Another 3 Å on the least vacuum and the mesh's least repeat (eleven) moved them by up to 0.3%, or 2% in SbI3. A larger cell for the vibrations moved six crystals' entropies by up to 1.6%, and their lowest optical modes by up to 7%, but in 39 whose first cell had forces of over 0.04 eV/Å it moved the entropy by up to 6%, and in 17 of those a low mode by 10 to 58%. ", "For a random 30 early molecules of over 35 atoms, a longer search of the gas's shapes, from another seed, gained at most 0.6 kJ/mol (0.3% of the static energy). "], "spin": {"net_unpaired_electrons": "0", "about": "No other spin of the crystal's own molecule was calculated."}, "sublimation": [{"change": "Ir(C13H19)(cod), crystal → Ir(C13H19)(cod), gas", "static_energy_kJ_per_mol": {"rev-vdW-DF2": 125.7, "r²SCAN-D4": 111.2, "r²SCAN+rVV10": 129.5, "PBE0-D4": 107.1, "range": "22.4 kJ/mol, 19% of their mean size"}, "enthalpy_at_298_K_kJ_per_mol_guessed_as_2RT_less": {"rev-vdW-DF2": 120.7, "r²SCAN-D4": 106.2, "r²SCAN+rVV10": 124.5, "PBE0-D4": 102.1, "range": "22.4 kJ/mol, 20% of their mean size"}}], "parts_of_the_first_static_energy_kJ_per_mol": {"parting_the_rigid_molecules_in_rev-vdW-DF2": 128.3, "their_relaxing_in_the_gas_in_rev-vdW-DF2": -2.6, "the_D4_term_of_r²SCAN-D4": 82.5, "the_D4_term_of_PBE0-D4": 127.9}, "in_rev-vdW-DF2": {"mean_bonds_Å": {"measured": {"Ir–C": 2.204}, "relaxed_crystal": {"Ir–C": 2.212}, "gas": {"Ir–C": 2.208}}, "crystal": {"density_g_per_cm3": 1.825, "short_contacts_between_molecules_Å": {"C···H": 2.6, "H···H": 2.06, "C···C": 3.5}, "space_group": "P2_1", "hall_symbol": "P 2yb", "cell_Å_and_degrees": [8.335, 24.117, 9.539, 90.0, 115.496, 90.0], "fractional_sites": "Ir 0.9486 0.0178 0.2810; Ir 0.0642 0.2081 0.7821; C 0.3105 0.9753 0.8979; C 0.3585 0.8769 0.8504; C 0.8559 0.0282 0.5888; C 0.7259 0.9067 0.0042; C 0.2498 0.9527 0.2449; C 0.2761 0.0804 0.2970; C 0.2423 0.9296 0.3921; C 0.3468 0.0531 0.4584; C 0.6625 0.0058 0.9061; C 0.6032 0.9452 0.8699; C 0.6088 0.9229 0.0875; C 0.4517 0.9316 0.9207; C 0.8132 0.0859 0.3526; C 0.0949 0.9924 0.1577; C 0.1087 0.0521 0.1814; C 0.1520 0.9692 0.4592; C 0.1971 0.0266 0.4866; C 0.6957 0.0226 0.0713; C 0.7076 0.9864 0.3218; C 0.7884 0.0347 0.4150; C 0.6689 0.9787 0.1636; C 0.3352 0.2455 0.4040; C 0.2582 0.3452 0.3615; C 0.4590 0.1926 0.0885; C 0.0328 0.3194 0.5095; C 0.8980 0.3018 0.8918; C 0.8354 0.1805 0.9615; C 0.7402 0.2800 0.7463; C 0.7435 0.1524 0.8014; C 0.9843 0.2209 0.4065; C 0.0193 0.2809 0.3740; C 0.2289 0.3001 0.5940; C 0.2233 0.2912 0.4279; C 0.2589 0.1363 0.8516; C 0.0464 0.2595 0.9601; C 0.0175 0.2030 0.9888; C 0.8012 0.2376 0.6597; C 0.8000 0.1781 0.6845; C 0.1097 0.2021 0.5715; C 0.3500 0.2345 0.8237; C 0.3533 0.1863 0.9150; C 0.2339 0.2441 0.6664; H 0.2429 0.9870 0.7745; H 0.3647 0.0133 0.9655; H 0.2088 0.9588 0.9318; H 0.2768 0.8631 0.9092; H 0.4507 0.8430 0.8583; H 0.2688 0.8827 0.7263; H 0.9577 0.0594 0.6527; H 0.9095 0.9865 0.6302; H 0.7443 0.0351 0.6201; H 0.7115 0.8628 0.9709; H 0.8672 0.9172 0.0659; H 0.3771 0.9739 0.2724; H 0.2450 0.9180 0.1677; H 0.2434 0.1242 0.3068; H 0.3807 0.0808 0.2542; H 0.1653 0.8907 0.3631; H 0.3771 0.9187 0.4816; H 0.4479 0.0215 0.4713; H 0.4152 0.0844 0.5492; H 0.7813 0.0130 0.8850; H 0.5580 0.0330 0.8228; H 0.5778 0.9341 0.7498; H 0.5900 0.8927 0.1662; H 0.8932 0.1166 0.4386; H 0.7122 0.1035 0.2464; H 0.0110 0.9795 0.0382; H 0.0324 0.0774 0.0779; H 0.1002 0.9492 0.5347; H 0.1712 0.0466 0.5780; H 0.6370 0.0630 0.0732; H 0.6983 0.9494 0.3851; H 0.2826 0.2356 0.2794; H 0.3374 0.2069 0.4664; H 0.4739 0.2591 0.4430; H 0.4003 0.3564 0.4216; H 0.1803 0.3807 0.3713; H 0.2251 0.3400 0.2372; H 0.4150 0.1633 0.1532; H 0.4534 0.2350 0.1293; H 0.6001 0.1834 0.1194; H 0.9488 0.3104 0.5690; H 0.0221 0.3636 0.4785; H 0.9534 0.3387 0.8603; H 0.8551 0.3157 0.9814; H 0.7528 0.2144 0.9726; H 0.8512 0.1504 0.0537; H 0.6742 0.3150 0.6682; H 0.6375 0.2614 0.7756; H 0.7814 0.1082 0.8135; H 0.5966 0.1535 0.7582; H 0.0028 0.1931 0.3224; H 0.8432 0.2162 0.3836; H 0.9299 0.2932 0.2540; H 0.3293 0.3287 0.6750; H 0.2581 0.1057 0.9361; H 0.2524 0.1183 0.7445; H 0.1764 0.2774 0.0348; H 0.1294 0.1813 0.0799; H 0.7701 0.2496 0.5401; H 0.7689 0.1520 0.5815; H 0.1647 0.1608 0.5720; H 0.4274 0.2703 0.8891"}, "gas": {"Ir(C13H19)(cod)": {"search": "The learned potential OrbMol-v2 relaxed 16 shaken starts, with any groups turned, and no other isomer tried. DFT relaxed the shape that it has in the crystal's start, and the potential's lowest. They ended within 0.3 kJ/mol.", "ligand_atoms_at_bonding_distance": "Ir has 9 C", "dipole_D": 1.23, "structure_Å": "Ir -0.208 0.216 0.589; C 2.552 -3.124 -2.065; C 2.361 -1.996 -4.263; C 2.433 1.330 2.332; C 0.283 -0.514 -2.950; C -2.508 1.684 -0.892; C -2.884 0.570 2.009; C -1.373 2.713 -0.760; C -2.274 1.980 2.125; C -0.323 -2.459 -1.454; C 0.222 -2.062 -2.834; C 1.646 -0.611 -2.215; C 1.794 -2.054 -2.843; C 0.911 -0.701 2.325; C -2.047 0.291 -0.454; C -2.242 -0.229 0.890; C -0.402 2.358 0.354; C -0.817 1.993 1.673; C 0.375 -1.707 -0.313; C 2.069 0.056 0.203; C 1.796 0.159 1.617; C 1.389 -0.756 -0.735; H 2.222 -3.221 -1.023; H 3.631 -2.893 -2.053; H 2.432 -4.106 -2.554; H 1.863 -1.253 -4.901; H 2.257 -2.979 -4.752; H 3.436 -1.750 -4.237; H 1.899 1.566 3.263; H 2.476 2.236 1.708; H 3.467 1.066 2.610; H 0.388 -0.169 -3.987; H -0.489 0.074 -2.441; H -3.394 1.992 -0.312; H -2.842 1.640 -1.941; H -2.712 0.023 2.952; H -3.984 0.622 1.877; H -0.802 2.741 -1.703; H -1.771 3.738 -0.611; H -2.856 2.708 1.538; H -2.330 2.323 3.170; H -1.417 -2.311 -1.432; H -0.172 -3.544 -1.303; H -0.276 -2.628 -3.641; H 2.427 0.137 -2.432; H 0.676 -0.398 3.349; H 0.885 -1.776 2.167; H -2.121 -0.459 -1.248; H -2.425 -1.309 0.965; H 0.579 2.841 0.260; H -0.101 2.195 2.476; H 0.641 -2.375 0.508; H 2.742 0.815 -0.212"}}}, "run_times": ["r²SCAN single point on a molecule, to choose its spin, in VASP (53 atoms): 54 s on 16 vCPUs (AMD EPYC).", "rev-vdW-DF2 relaxation of a crystal and its cell in VASP (212 atoms): 5,019 s on 32 vCPUs (AMD EPYC).", "single points on a crystal, up to r²SCAN+rVV10, in VASP (212 atoms): 1,231 s on 32 vCPUs (AMD EPYC).", "single points on a crystal, up to PBE0, in VASP (212 atoms): 3,064 s on 32 vCPUs (AMD EPYC).", "rev-vdW-DF2 single point on a molecule in its crystal's shape, in VASP, 2 runs (53 atoms): 136 to 147 s each on 16 vCPUs (AMD EPYC).", "a search of a molecule's shapes, with the learned potential OrbMol-v2 (53 atoms): 144 s on 8 vCPUs (Intel Xeon).", "rev-vdW-DF2 relaxation of a molecule in VASP, 2 runs (53 atoms): 1,375 to 1,429 s each on 16 vCPUs (AMD EPYC).", "single points on a molecule, up to r²SCAN+rVV10, in VASP (53 atoms): 394 s on 16 vCPUs (AMD EPYC).", "single points on a molecule, up to PBE0, in VASP (53 atoms): 280 s on 16 vCPUs (AMD EPYC)."]}